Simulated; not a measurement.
{"material": "amorphous Al₅₁Ti₄₉ oxide", "nominal_atomic_percent": {"Al": 18.58, "O": 63.57, "Ti": 17.85}, "how_its_cells_were_made": "The learned potential PET-MAD-S 1.6 cooled 6 melts of about 97 atoms (starting temperature 3000 to 3700 K) at 66 to 82 K/ps, with its pressure corrected to DFT's, to 45% of their starting temperature, and then to 300 K in a few ps. VASP, in r²SCAN+rVV10 without spin, then relaxed each glass's atoms and volume at 0 K. Springs kept the hot anions from pairing. So fast a quench leaves more disorder than a real glass has, and the composition may really crystallise or unmix.", "cell": "Number 1 of 6. One cell's values scatter about the glass's.", "atoms_in_the_cell": {"Al": 18, "O": 63, "Ti": 18}, "structure": {"method": "A learned potential's quench, last relaxed in r²SCAN+rVV10 by our DFT code.", "cubic_cell_side_angstrom": 10.167, "positions_angstrom": {"Al": [[5.83, 7.39, 3.33], [3.96, 2.31, 4.7], [8.35, 9.09, 6.04], [5.77, 10.11, 6.57], [6.55, 6.81, 0.16], [1.84, 4.05, 6.46], [2.69, 0.48, 2.51], [3.39, 4.87, 4.13], [1.91, 0.95, 9.97], [2.25, 1.51, 7.45], [5.62, 4.52, 6.45], [9.89, 0.2, 3.55], [0.61, 7.76, 4.84], [3.63, 3.72, 9.0], [6.52, 3.9, 3.47], [3.16, 7.64, 2.77], [4.36, 5.39, 1.32], [1.14, 8.46, 7.96]], "O": [[4.9, 8.56, 6.59], [0.58, 4.01, 5.2], [2.96, 2.52, 6.18], [2.26, 4.56, 8.1], [9.19, 6.1, 3.24], [4.92, 4.01, 4.76], [5.51, 0.96, 7.97], [1.73, 0.03, 8.26], [8.12, 0.25, 9.97], [7.61, 8.2, 0.53], [6.58, 5.84, 3.72], [1.62, 9.9, 1.16], [5.58, 5.29, 10.05], [4.28, 7.36, 4.33], [4.74, 0.75, 5.28], [9.55, 8.74, 7.38], [0.06, 4.19, 10.01], [9.72, 6.52, 5.71], [7.15, 9.16, 7.54], [2.79, 7.63, 0.93], [2.85, 7.8, 8.35], [2.65, 3.29, 3.81], [4.84, 6.13, 6.83], [4.28, 1.54, 3.04], [6.64, 2.09, 3.87], [9.47, 9.01, 2.25], [0.21, 1.71, 9.94], [5.49, 7.65, 9.11], [7.85, 5.63, 0.71], [6.67, 8.95, 3.16], [0.79, 2.49, 7.28], [7.2, 0.25, 5.42], [0.09, 8.58, 9.7], [7.91, 2.91, 9.73], [8.3, 1.75, 7.43], [7.35, 7.66, 5.54], [6.21, 0.7, 1.69], [5.01, 3.77, 7.93], [2.68, 5.5, 5.6], [6.55, 2.97, 6.44], [9.2, 4.38, 7.64], [1.37, 0.91, 3.59], [3.85, 9.33, 2.81], [1.8, 8.1, 6.14], [7.96, 4.0, 4.65], [2.83, 1.75, 1.21], [5.33, 7.01, 1.63], [2.91, 2.11, 8.94], [7.89, 3.63, 2.04], [3.08, 4.73, 0.23], [9.5, 1.69, 4.64], [5.38, 2.67, 10.02], [3.3, 5.79, 2.69], [5.4, 4.07, 2.07], [0.14, 3.49, 2.29], [1.46, 7.85, 3.29], [0.58, 6.54, 8.35], [7.83, 6.96, 8.55], [7.15, 5.55, 6.59], [4.11, 10.07, 10.08], [8.91, 1.1, 2.23], [9.65, 9.14, 4.81], [0.55, 6.34, 0.99]], "Ti": [[6.43, 2.38, 8.23], [0.71, 8.3, 1.27], [7.86, 2.13, 5.38], [9.55, 2.73, 8.36], [0.8, 2.85, 3.92], [3.55, 7.31, 6.11], [1.36, 5.34, 9.66], [7.75, 9.73, 1.5], [4.63, 1.36, 0.9], [8.44, 8.9, 9.01], [3.87, 8.28, 9.73], [9.38, 5.24, 1.72], [6.34, 7.28, 7.22], [9.19, 6.13, 7.51], [6.7, 4.01, 0.62], [8.1, 5.85, 4.81], [9.24, 2.42, 1.07], [5.7, 0.39, 3.63]]}}, "density": {"method": "The volume that VASP's r²SCAN+rVV10 gave after the learned potential's quench.", "known_error": "It was 4% from the measured density (root mean square) in 45 oxide glasses and dense films.", "g_per_cm3": 3.72}, "thermal_conductivity": {"method": "Calculated by the harmonic theory of Allen and Feldman, in r²SCAN+rVV10 without spin, by our plane-wave PAW DFT code. That relaxed the cell's atoms again at its volume, to 0.003 eV/Å, and found its force constants by perturbation theory, at 500 eV and Γ. They were interpolated to 4×4×4 wavevectors, with the long-ranged forces of the Born charges. A mode's diffusivity sums its couplings to the others by the heat flux, and we gave that sum's delta function a Gaussian's standard deviation of 1.4 meV, which is four spacings of the lower half of the modes. The modes have Bose–Einstein statistics, and the structure is frozen at every temperature. Anharmonicity, the long free paths of sound waves, any electrons' heat and a film's interfaces are left out.", "known_error": "It usually reads low, and it failed its check on films. For about 55 bulk oxide glasses at room temperature, it gave a median 0.8 of the measured value, and 0.65 to 1.1 for eight in ten. About a quarter of those were measured as diffusivities, which we multiplied by our own heat capacities. For 19 oxide and nitride films the median was 0.8 too, but that range was 0.5 to 1.6, and it predicted the changes between one laboratory's films no better than assuming none. In–Zn and In–Ga–Zn oxides read 0.45 to 0.75, and no oxide of Hf or Zr could be checked. Other temperatures are nearly unchecked, and the cold values can be much lower still, as Si₃N₄'s was at 100 K.", "at_300_k_w_per_m_k": 1.38, "along_x_y_and_z_at_300_k_w_per_m_k": [1.34, 1.36, 1.43], "by_temperature_w_per_m_k": {"100 K": 0.529, "150 K": 0.837, "200 K": 1.07, "250 K": 1.25, "300 K": 1.38, "400 K": 1.54, "500 K": 1.64, "600 K": 1.69}}, "dielectric_response": {"method": "Perturbation theory in r²SCAN+rVV10 by our DFT code, on a shifted 2×2×2 mesh, with the ions' part from the harmonic modes at Γ. One soft mode can dominate that part in a cell.", "known_error": "These weren't themselves checked against measurements. In 356 oxide cells both constants were a median 2% above those of a method in VASP, whose static constant erred by about 25% against measured oxides. That one was 1.6 to 1.8 times too high for five of nine films with much La or Zr, and only 0.4 to 0.6 of the four highest measured constants, those of Nb₂O₅, SrTa₂O₆, LaLuO₃ and a bismuth borate.", "electronic_dielectric_constant": 4.34, "static_dielectric_constant": 19.5, "mean_born_charges_e": {"Al": 3.15, "O": -2.24, "Ti": 4.7}}, "run_times": ["r²SCAN+rVV10 relaxation, perturbation theory with a field and Allen–Feldman sums in our DFT code (99 atoms): 335 s on 16 vCPUs (AMD EPYC)."]}